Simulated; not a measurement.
{"formula": "Hf3Ir5", "space_group": "Cmmm", "property": "Mössbauer parameters", "of": {"nucleus": "193Ir"}, "method": {"name": "r²SCAN", "program": "dft", "known_error": "These runs use's own PAW data, which differ from the ground state's."}, "notes": ["Spin–orbit coupling is left out, which can move the gradients at and beside Hf and Ir. In our tests it moved some heavy elements' by next to nothing, and Bi's in Bi₂Se₃ by over half.", "Where the asymmetry is near 1, the signs and Vzz's axis say little."], "structure": {"cell": {"a": 7.445, "b": 8.347, "c": 4.214}, "sites": [["Hf", "2a", 0, 0, 0], ["Hf", "4j", 0, 0.2873, 0.5], ["Ir", "2b", 0.5, 0, 0], ["Ir", "4e", 0.25, 0.25, 0], ["Ir", "4h", 0.2226, 0, 0.5]], "relaxed_in": "r²SCAN", "starting_structure": "a calculated one, made by putting other elements into a structure from the Materials Project or the Crystallography Open Database and relaxing it with the learned potential PET-OMat"}, "values": {"sites": {"Ir1": {"isomer_shift_mm_per_s": 0.27, "quadrupole_splitting_mm_per_s": 2.67, "Vzz_1e21_V_per_m2": 16.9, "asymmetry": 0.41, "Vzz_axis": "along c"}, "Ir2": {"isomer_shift_mm_per_s": 0.7, "quadrupole_splitting_mm_per_s": -2.75, "Vzz_1e21_V_per_m2": -16.2, "asymmetry": 0.79, "Vzz_axis": "at 15° to its shortest bond (to Ir)"}, "Ir3": {"isomer_shift_mm_per_s": 0.54, "quadrupole_splitting_mm_per_s": -1.08, "Vzz_1e21_V_per_m2": -6.17, "asymmetry": 0.94, "Vzz_axis": "along c"}}, "mean_isomer_shift_mm_per_s": 0.55}, "ground_state": {"method": "r²SCAN", "program": "dft", "energy_above_hull_meV_per_atom": 15, "magnetic_order": "none"}, "notes_on_the_results": {"notes": ["The parameters are for atoms at rest. Velocities are for the γ ray of 73 keV. The splitting has the sign of eQVzz, for the ground level's tabulated quadrupole moment Q of +751 mb (Stone, IAEA, INDC(NDS)-0833, 2021). A site's number counts its element's sites in the structure's order.", "By Löwdin's projections in the DFT code, Ir1's d orbitals hold 7.96 electrons, and dxy + dx²−y² − (dxz + dyz)/2 − dz² is −0.02, with z along the axis of Vzz; Ir2's d orbitals hold 7.99 electrons, and dxy + dx²−y² − (dxz + dyz)/2 − dz² is +0.03, with z along the axis of Vzz; Ir3's d orbitals hold 7.99 electrons, and dxy + dx²−y² − (dxz + dyz)/2 − dz² is 0.00, with z along the axis of Vzz. These counts move charge from anions to cations, so they compare only between sites with like neighbours, and to about 0.03 electron. A positive imbalance makes Vzz more positive, but uneven p orbitals, which aren't counted, often outweigh it.", "The isomer shift is against Ir metal, from the density at the nucleus by a straight line that is fitted to the measured shifts of 7 sites. So few sites make the known error itself unsure, and five of them are complex ions, which we calculated in salts of our own choice."]}, "run_times": {"this_property": ["r²SCAN single point with electric field gradients (8 atoms, 3,072 k-points): 36 s on 16 vCPUs (Intel Xeon).", "r²SCAN single point with electric field gradients on a coarser k-mesh as a check (8 atoms, 1,458 k-points): 2.8 min on 4 vCPUs (Intel Xeon).", "r²SCAN single point (8 atoms, 686 k-points): 50 s on 4 vCPUs (AMD EPYC).", "Together these used 24 vCPU-minutes."]}}